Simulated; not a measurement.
{"material": "amorphous Mg₀.₉Hf₀.₁O₁.₁ on monolayer WSe₂", "family": "amorphous insulators on monolayer channels", "design": {"channel": "WSe2", "host": "Mg", "guest": "Hf", "share": 0.1, "nitrogen": 0}, "what": "one periodic stack of amorphous Mg₀.₉Hf₀.₁O₁.₁ and monolayer WSe₂, with two interfaces", "formula": "Hf7Mg64W12H8O82Se24", "method": "A stack is periodic, with one perfect trigonal prismatic sheet of 12 formula units between the two faces of a film of the insulator. The film was melted and quenched alone by the learned potential PET-MAD, with every mass set to 25 u, and four hydrogens on each face, which extra anions balance (two H₂O in an oxide). Restraints kept it within 21 Å, the anions apart, and each hydrogen on an anion near its face. That potential, with D3's dispersion, laid the sheet on the film and set the stack's height. Then r²SCAN+rVV10 relaxed its atoms for up to about eight steps at Γ, and r²SCAN at one other k-point lined up the sheet and the film's middle by the potentials at their atoms. The insulator's edges are medians over 6 cells of the glass alone, which PET-MAD quenched and r²SCAN relaxed. They are from PBE0 with 1/ε∞ of exact exchange, in one snapshot of PET-MAD's zero-point and 300 K vibrations. The sheet is cut from the 2H crystal, as r²SCAN+rVV10 relaxes that. Its edges are the free sheet's in HSE06, each moved as spin–orbit coupling moves r²SCAN's. The code is our DFT code, but for the crystal, the spin–orbit shifts and the glass's ε∞, which are VASP's.", "check_against_measurements": {"summary": "This method failed its check, against 20 barriers for holes by photoemission on MoS₂ and WS₂ of one or more layers. A change of insulator was 1.31 eV off (root mean square), where 0.5 was allowed and predicting no change gives 1.28. The values were 1.0 eV off, and the worst, one each of TiO₂ and ZnO, 2.5 eV. Three changes of channel on silica were 0.95 eV off, against 0.57. Six conduction edges by internal photoemission were from 0.4 eV too low to 1.4 eV too high. These figures are from before hydrogen was tethered to the anions in the melt. The channel's gap, which the barrier for electrons subtracts, is unchecked, as are the density, the permittivity and the bonds.", "properties": {}}, "caveats": ["The barriers rest on the dipoles of the film's faces, which the potential and the assumed amount of hydrogen set, and the standard errors leave that out. The potential feels no long-range field, and nothing keeps a film unpolarised. So a stack's barriers are for the film's middle, between faces whose own can differ by 2 eV. An insulator that is grown on a sheet may meet it quite differently, and its screening of the sheet's gap isn't included.", "A stack has a gap if r²SCAN gives it over 0.3 eV at its one k-point. The others are averaged in, and the mean is unsound if they are the majority.", "By our own rule, a cell is partly crystallised if its cations' strongest Bragg peak is over half a perfect crystal's. Glassy ones have 0.15 to 0.4 of it, and some lie between.", "The hybrid's gaps of these glasses can miss those of real films by about 2 eV either way. Silica's is 9.9 eV against a measured 8.9 (Afanas'ev and Stesmans, 2000).", "The quick quench leaves defects in some films, such as molecules of water, or silicon with under four anions."], "this_stack": {"electron_barrier_ev": 2.456, "hole_barrier_ev": 1.632, "r2scan_gap_at_one_k_point_ev": 1.591}, "mean_of_all_stacks": {"electron_barrier_ev": 2.416, "hole_barrier_ev": 1.674, "percent_with_a_gap": 100.0}, "partly_crystallised": false, "strongest_bragg_peak_of_the_cations": 0.327, "closest_pair_across_without_hydrogen": {"atoms": "Se–O", "angstrom": 2.87}, "hydrogens_on_no_anion": 0, "oxygens_with_two_or_more_hydrogens": 0, "quench_ps": 15.0, "structure_from_learned_potential": {"lattice_angstrom": [[11.424, 0.0, 0.0], [-5.712, 9.894, 0.0], [0.0, 0.0, 26.322]], "sites_fractional": [["W", 0.1752, 0.6723, 0.0578], ["Se", 0.8427, 0.3392, 0.9936], ["Se", 0.8409, 0.3414, 0.1196], ["W", 0.3422, 0.0052, 0.0578], ["Se", 0.0105, 0.6736, 0.9939], ["Se", 0.0076, 0.6711, 0.121], ["W", 0.1784, 0.1736, 0.0579], ["Se", 0.8443, 0.8395, 0.9952], ["Se", 0.8417, 0.8391, 0.121], ["W", 0.3404, 0.5045, 0.058], ["Se", 0.0106, 0.1741, 0.9961], ["Se", 0.0098, 0.1728, 0.1197], ["W", 0.5081, 0.84, 0.0577], ["Se", 0.1754, 0.5059, 0.9943], ["Se", 0.1745, 0.5057, 0.1214], ["W", 0.5082, 0.3398, 0.0568], ["Se", 0.175, 0.0044, 0.9959], ["Se", 0.1761, 0.006, 0.1213], ["W", 0.6754, 0.6729, 0.0577], ["Se", 0.3415, 0.3396, 0.9939], ["Se", 0.3436, 0.3397, 0.1212], ["W", 0.8411, 0.0052, 0.0577], ["Se", 0.5061, 0.6718, 0.9954], ["Se", 0.5084, 0.6728, 0.1206], ["W", 0.6754, 0.1734, 0.057], ["Se", 0.3419, 0.839, 0.9942], ["Se", 0.3419, 0.8392, 0.1211], ["W", 0.843, 0.5075, 0.0565], ["Se", 0.5081, 0.1717, 0.994], ["Se", 0.5089, 0.1738, 0.1199], ["W", 0.009, 0.8379, 0.0582], ["Se", 0.676, 0.5069, 0.9938], ["Se", 0.6756, 0.506, 0.1201], ["W", 0.0092, 0.3416, 0.0576], ["Se", 0.6754, 0.006, 0.9944], ["Se", 0.6752, 0.007, 0.1205], ["O", 0.6672, 0.813, 0.8995], ["Mg", 0.4311, 0.4748, 0.7127], ["Mg", 0.7927, 0.1832, 0.4751], ["Mg", 0.4003, 0.361, 0.8686], ["Hf", 0.4931, 0.9051, 0.3329], ["Mg", 0.6523, 0.6204, 0.5784], ["O", 0.684, 0.1329, 0.8599], ["Mg", 0.3997, 0.2035, 0.6696], ["O", 0.571, 0.2155, 0.3571], ["O", 0.7239, 0.5899, 0.6392], ["Mg", 0.6497, 0.4209, 0.3563], ["Mg", 0.7364, 0.1904, 0.3603], ["O", 0.3233, 0.9272, 0.5646], ["Mg", 0.3274, 0.0951, 0.8244], ["O", 0.1326, 0.5685, 0.5472], ["Mg", 0.5518, 0.2463, 0.5271], ["Mg", 0.8798, 0.2312, 0.8539], ["O", 0.5648, 0.2369, 0.2484], ["O", 0.1544, 0.8795, 0.7107], ["O", 0.7779, 0.72, 0.7669], ["O", 0.1198, 0.6383, 0.3582], ["O", 0.8709, 0.8292, 0.4333], ["O", 0.1268, 0.5014, 0.4415], ["Mg", 0.6688, 0.5618, 0.8127], ["Hf", 0.156, 0.4372, 0.8177], ["Mg", 0.3307, 0.3664, 0.3404], ["Hf", 0.1032, 0.677, 0.7272], ["O", 0.0602, 0.8837, 0.342], ["O", 0.0353, 0.8062, 0.5989], ["O", 0.543, 0.5526, 0.8673], ["O", 0.7844, 0.807, 0.5545], ["Mg", 0.9537, 0.5119, 0.4152], ["O", 0.3723, 0.9568, 0.8214], ["O", 0.8908, 0.5792, 0.4747], ["O", 0.0478, 0.0008, 0.7923], ["Mg", 0.9962, 0.7841, 0.4754], ["O", 0.0705, 0.968, 0.5085], ["O", 0.1603, 0.6952, 0.6509], ["O", 0.0035, 0.2361, 0.7993], ["O", 0.4224, 0.0093, 0.6618], ["O", 0.6618, 0.0352, 0.2922], ["Mg", 0.2888, 0.293, 0.4834], ["Mg", 0.9394, 0.499, 0.5313], ["Mg", 0.4346, 0.6207, 0.5154], ["O", 0.3018, 0.4289, 0.5312], ["O", 0.2133, 0.0746, 0.6391], ["O", 0.2824, 0.4677, 0.7532], ["Mg", 0.9481, 0.7976, 0.8054], ["Mg", 0.7141, 0.6712, 0.9043], ["Mg", 0.1114, 0.3936, 0.5224], ["Mg", 0.5617, 0.992, 0.8113], ["O", 0.9521, 0.0762, 0.5994], ["Mg", 0.6963, 0.5219, 0.4815], ["O", 0.66, 0.7798, 0.2434], ["Mg", 0.5149, 0.9399, 0.4501], ["Mg", 0.1445, 0.2043, 0.6331], ["O", 0.3766, 0.1789, 0.4863], ["Mg", 0.2298, 0.5778, 0.3184], ["O", 0.5537, 0.8165, 0.8001], ["O", 0.9971, 0.4308, 0.8564], ["Mg", 0.6735, 0.8059, 0.7496], ["Mg", 0.7188, 0.2052, 0.2546], ["O", 0.6206, 0.2083, 0.5893], ["O", 0.8757, 0.2257, 0.2185], ["O", 0.843, 0.5616, 0.3562], ["O", 0.7615, 0.8306, 0.3367], ["O", 0.2258, 0.3436, 0.8585], ["Mg", 0.2076, 0.8422, 0.3505], ["O", 0.9745, 0.0942, 0.2811], ["Mg", 0.4305, 0.1431, 0.3029], ["Mg", 0.0905, 0.5228, 0.6182], ["O", 0.8268, 0.2397, 0.6706], ["Mg", 0.9886, 0.0457, 0.4672], ["Mg", 0.2537, 0.7679, 0.823], ["O", 0.3046, 0.379, 0.4143], ["O", 0.0619, 0.1631, 0.701], ["O", 0.349, 0.1424, 0.7453], ["O", 0.6447, 0.9909, 0.3909], ["Mg", 0.5055, 0.0124, 0.5939], ["O", 0.0939, 0.5142, 0.2621], ["O", 0.5927, 0.4033, 0.4279], ["O", 0.4267, 0.7084, 0.3199], ["O", 0.3003, 0.7684, 0.7473], ["Mg", 0.916, 0.6415, 0.6332], ["O", 0.5673, 0.4619, 0.7516], ["O", 0.6427, 0.9634, 0.6106], ["O", 0.4897, 0.2749, 0.8345], ["O", 0.2809, 0.1829, 0.3201], ["O", 0.8883, 0.2923, 0.4118], ["Mg", 0.793, 0.9495, 0.3954], ["Mg", 0.6262, 0.1362, 0.681], ["Mg", 0.5623, 0.7809, 0.6418], ["Mg", 0.9551, 0.5199, 0.3108], ["O", 0.9129, 0.0869, 0.8826], ["O", 0.7801, 0.9746, 0.7191], ["Mg", 0.7363, 0.8022, 0.4845], ["Mg", 0.7795, 0.9544, 0.2764], ["O", 0.3622, 0.3516, 0.6535], ["Mg", 0.7348, 0.587, 0.7126], ["O", 0.1578, 0.3753, 0.3326], ["Mg", 0.9122, 0.533, 0.8341], ["Mg", 0.7791, 0.9796, 0.5618], ["O", 0.0568, 0.4775, 0.7387], ["O", 0.6034, 0.3017, 0.685], ["O", 0.9014, 0.3059, 0.5294], ["Mg", 0.5007, 0.507, 0.4162], ["O", 0.0626, 0.705, 0.8025], ["O", 0.1489, 0.3927, 0.6314], ["Hf", 0.2146, 0.8974, 0.6349], ["O", 0.359, 0.9476, 0.3022], ["Hf", 0.0828, 0.0647, 0.3309], ["Mg", 0.9984, 0.2921, 0.2782], ["Mg", 0.2508, 0.9901, 0.5063], ["Mg", 0.4979, 0.6993, 0.8596], ["O", 0.3707, 0.8738, 0.3952], ["O", 0.6309, 0.4424, 0.5475], ["Mg", 0.3392, 0.4655, 0.6043], ["Mg", 0.1237, 0.3616, 0.708], ["O", 0.5268, 0.5039, 0.34], ["O", 0.8509, 0.3225, 0.3071], ["O", 0.3032, 0.6309, 0.8387], ["O", 0.494, 0.6456, 0.588], ["O", 0.9054, 0.5844, 0.704], ["Mg", 0.2547, 0.7528, 0.5304], ["Mg", 0.2484, 0.7036, 0.4325], ["O", 0.9984, 0.1013, 0.3913], ["Mg", 0.6744, 0.4009, 0.618], ["O", 0.7671, 0.4039, 0.7848], ["Mg", 0.5079, 0.2067, 0.4281], ["Mg", 0.8615, 0.3931, 0.7204], ["Mg", 0.8708, 0.0914, 0.6644], ["Mg", 0.3954, 0.6744, 0.759], ["O", 0.4026, 0.7612, 0.4864], ["Mg", 0.9392, 0.0743, 0.7595], ["Mg", 0.3705, 0.9692, 0.7387], ["Mg", 0.9799, 0.9271, 0.5752], ["O", 0.2319, 0.1195, 0.8807], ["O", 0.7906, 0.0003, 0.4823], ["O", 0.1768, 0.806, 0.4723], ["Mg", 0.5864, 0.6814, 0.3077], ["O", 0.0908, 0.2412, 0.4764], ["Hf", 0.091, 0.3291, 0.4101], ["Mg", 0.819, 0.2746, 0.5972], ["Hf", 0.5715, 0.285, 0.7661], ["O", 0.8317, 0.6438, 0.8595], ["O", 0.8882, 0.4721, 0.604], ["O", 0.52, 0.6791, 0.7041], ["O", 0.5754, 0.1061, 0.7528], ["Mg", 0.1512, 0.0504, 0.7248], ["O", 0.5958, 0.1341, 0.4749], ["O", 0.5859, 0.6244, 0.4744], ["Mg", 0.0878, 0.1457, 0.8478], ["Mg", 0.8714, 0.7504, 0.3646], ["H", 0.6149, 0.7606, 0.2112], ["H", 0.1075, 0.5369, 0.2266], ["H", 0.5361, 0.2434, 0.2147], ["H", 0.8871, 0.1783, 0.1908], ["H", 0.6401, 0.1846, 0.8663], ["H", 0.7303, 0.9047, 0.8895], ["H", 0.2156, 0.0667, 0.9111], ["H", 0.9005, 0.0635, 0.9179]]}, "structure_after_r2scan": {"lattice_angstrom": [[11.424, 0.0, 0.0], [-5.712, 9.894, 0.0], [0.0, 0.0, 26.322]], "sites_fractional": [["W", 0.1951, 0.676, 0.0559], ["Se", 0.8617, 0.3424, 0.9911], ["Se", 0.8608, 0.3459, 0.1184], ["W", 0.3618, 0.0085, 0.0563], ["Se", 0.03, 0.6774, 0.9918], ["Se", 0.0271, 0.6742, 0.1192], ["W", 0.1958, 0.176, 0.0566], ["Se", 0.8632, 0.8436, 0.9928], ["Se", 0.8604, 0.8427, 0.1195], ["W", 0.3589, 0.5072, 0.0568], ["Se", 0.0309, 0.1782, 0.9934], ["Se", 0.0285, 0.1769, 0.1192], ["W", 0.5279, 0.8434, 0.0559], ["Se", 0.1944, 0.5091, 0.9922], ["Se", 0.1928, 0.5089, 0.1199], ["W", 0.5273, 0.3428, 0.0555], ["Se", 0.1943, 0.0078, 0.9941], ["Se", 0.1949, 0.0083, 0.1201], ["W", 0.694, 0.6763, 0.0558], ["Se", 0.3601, 0.3423, 0.9925], ["Se", 0.3621, 0.342, 0.1201], ["W", 0.8611, 0.0099, 0.0558], ["Se", 0.5231, 0.6734, 0.9937], ["Se", 0.5273, 0.6758, 0.1193], ["W", 0.6957, 0.1774, 0.0554], ["Se", 0.3616, 0.8427, 0.9921], ["Se", 0.3614, 0.8423, 0.1198], ["W", 0.8619, 0.5101, 0.0544], ["Se", 0.5274, 0.1754, 0.9921], ["Se", 0.5289, 0.1767, 0.1187], ["W", 0.0276, 0.8414, 0.0566], ["Se", 0.6936, 0.509, 0.9917], ["Se", 0.6955, 0.5097, 0.1186], ["W", 0.0273, 0.3439, 0.0559], ["Se", 0.6941, 0.0097, 0.9922], ["Se", 0.6946, 0.0102, 0.1192], ["O", 0.6605, 0.8153, 0.9031], ["Mg", 0.4276, 0.4755, 0.7127], ["Mg", 0.7891, 0.1832, 0.4753], ["Mg", 0.3963, 0.3627, 0.8684], ["Hf", 0.4872, 0.9031, 0.3321], ["Mg", 0.6499, 0.6202, 0.5785], ["O", 0.679, 0.1335, 0.8625], ["Mg", 0.3975, 0.2011, 0.6689], ["O", 0.5642, 0.2114, 0.3564], ["O", 0.7189, 0.5898, 0.6399], ["Mg", 0.6441, 0.4178, 0.3561], ["Mg", 0.7311, 0.1894, 0.3614], ["O", 0.3195, 0.9256, 0.5651], ["Mg", 0.3223, 0.0996, 0.8237], ["O", 0.1279, 0.5676, 0.5477], ["Mg", 0.549, 0.2468, 0.527], ["Mg", 0.8747, 0.233, 0.8543], ["O", 0.561, 0.2344, 0.2479], ["O", 0.1519, 0.8806, 0.7115], ["O", 0.7734, 0.7211, 0.769], ["O", 0.1153, 0.6363, 0.3576], ["O", 0.8676, 0.829, 0.4338], ["O", 0.1234, 0.4997, 0.4412], ["Mg", 0.6648, 0.5579, 0.8135], ["Hf", 0.1524, 0.4412, 0.8194], ["Mg", 0.3236, 0.3617, 0.3399], ["Hf", 0.1002, 0.6782, 0.728], ["O", 0.0539, 0.8819, 0.3411], ["O", 0.0322, 0.8038, 0.5987], ["O", 0.5397, 0.5537, 0.8688], ["O", 0.7824, 0.8067, 0.5541], ["Mg", 0.9502, 0.5098, 0.4163], ["O", 0.3664, 0.96, 0.8243], ["O", 0.8876, 0.5788, 0.4752], ["O", 0.0496, 0.0043, 0.7945], ["Mg", 0.9922, 0.7839, 0.4765], ["O", 0.0683, 0.9696, 0.5089], ["O", 0.1602, 0.6958, 0.6523], ["O", 0.0022, 0.2385, 0.801], ["O", 0.4189, 0.0104, 0.6624], ["O", 0.6544, 0.0273, 0.2893], ["Mg", 0.2805, 0.2881, 0.4842], ["Mg", 0.9341, 0.4992, 0.5327], ["Mg", 0.4297, 0.6185, 0.5151], ["O", 0.2954, 0.4269, 0.5311], ["O", 0.2084, 0.0728, 0.6393], ["O", 0.2802, 0.4698, 0.755], ["Mg", 0.946, 0.7998, 0.8059], ["Mg", 0.7108, 0.6752, 0.9032], ["Mg", 0.1062, 0.3945, 0.5209], ["Mg", 0.555, 0.9924, 0.8136], ["O", 0.9485, 0.0753, 0.6005], ["Mg", 0.6929, 0.5215, 0.4808], ["O", 0.6581, 0.7703, 0.2429], ["Mg", 0.5115, 0.9391, 0.4496], ["Mg", 0.1418, 0.2044, 0.6341], ["O", 0.3721, 0.1775, 0.4865], ["Mg", 0.2246, 0.5754, 0.318], ["O", 0.5497, 0.8171, 0.8025], ["O", 0.9924, 0.4319, 0.8587], ["Mg", 0.67, 0.8083, 0.7514], ["Mg", 0.7139, 0.2005, 0.2547], ["O", 0.6165, 0.2083, 0.5893], ["O", 0.872, 0.2259, 0.2158], ["O", 0.8373, 0.5588, 0.3563], ["O", 0.7551, 0.8262, 0.3371], ["O", 0.2228, 0.3491, 0.8613], ["Mg", 0.2018, 0.8398, 0.3495], ["O", 0.9664, 0.0889, 0.279], ["Mg", 0.4236, 0.1396, 0.3021], ["Mg", 0.0884, 0.5234, 0.6189], ["O", 0.8241, 0.2392, 0.6713], ["Mg", 0.983, 0.0427, 0.4669], ["Mg", 0.2487, 0.771, 0.8244], ["O", 0.2978, 0.3727, 0.414], ["O", 0.0599, 0.164, 0.7024], ["O", 0.3469, 0.1446, 0.7454], ["O", 0.6401, 0.9897, 0.3895], ["Mg", 0.502, 0.0128, 0.5946], ["O", 0.0873, 0.5107, 0.2618], ["O", 0.589, 0.4004, 0.4277], ["O", 0.422, 0.7067, 0.3191], ["O", 0.2969, 0.7705, 0.7497], ["Mg", 0.9107, 0.6411, 0.6339], ["O", 0.5638, 0.4624, 0.7516], ["O", 0.6375, 0.9608, 0.6109], ["O", 0.4874, 0.2784, 0.8347], ["O", 0.2728, 0.1784, 0.3191], ["O", 0.8839, 0.291, 0.4117], ["Mg", 0.7877, 0.9476, 0.3953], ["Mg", 0.6238, 0.133, 0.6831], ["Mg", 0.557, 0.7783, 0.6415], ["Mg", 0.9492, 0.5161, 0.3115], ["O", 0.9104, 0.0909, 0.8841], ["O", 0.7791, 0.9776, 0.7215], ["Mg", 0.7306, 0.8005, 0.4845], ["Mg", 0.7719, 0.9459, 0.2767], ["O", 0.3621, 0.3513, 0.6531], ["Mg", 0.7316, 0.5912, 0.7132], ["O", 0.1521, 0.3728, 0.3317], ["Mg", 0.9092, 0.5341, 0.8344], ["Mg", 0.7756, 0.9783, 0.5624], ["O", 0.0528, 0.4786, 0.7411], ["O", 0.6027, 0.3007, 0.6858], ["O", 0.8963, 0.3067, 0.5296], ["Mg", 0.4937, 0.5008, 0.4163], ["O", 0.0583, 0.7067, 0.8033], ["O", 0.1477, 0.3941, 0.6336], ["Hf", 0.2112, 0.8961, 0.6353], ["O", 0.3528, 0.9443, 0.3008], ["Hf", 0.0753, 0.0612, 0.3295], ["Mg", 0.9923, 0.2889, 0.2775], ["Mg", 0.2473, 0.9889, 0.5068], ["Mg", 0.4901, 0.6975, 0.861], ["O", 0.3666, 0.8737, 0.3945], ["O", 0.6306, 0.4437, 0.5471], ["Mg", 0.3348, 0.4637, 0.6042], ["Mg", 0.1203, 0.3628, 0.7098], ["O", 0.5198, 0.4983, 0.3397], ["O", 0.8451, 0.3178, 0.3069], ["O", 0.297, 0.6335, 0.8418], ["O", 0.4901, 0.6437, 0.5877], ["O", 0.9025, 0.5879, 0.7052], ["Mg", 0.2505, 0.7515, 0.5298], ["Mg", 0.244, 0.7031, 0.4319], ["O", 0.9936, 0.0998, 0.3899], ["Mg", 0.67, 0.4004, 0.6186], ["O", 0.7634, 0.4051, 0.7858], ["Mg", 0.5017, 0.2036, 0.4279], ["Mg", 0.8577, 0.3947, 0.7207], ["Mg", 0.8699, 0.0924, 0.6658], ["Mg", 0.3927, 0.6768, 0.7596], ["O", 0.3983, 0.7595, 0.4856], ["Mg", 0.939, 0.0763, 0.7616], ["Mg", 0.3656, 0.9697, 0.7393], ["Mg", 0.9787, 0.9278, 0.5759], ["O", 0.2355, 0.1323, 0.8822], ["O", 0.7845, 0.9986, 0.4818], ["O", 0.1723, 0.8051, 0.472], ["Mg", 0.5805, 0.6766, 0.3082], ["O", 0.0832, 0.2386, 0.476], ["Hf", 0.0862, 0.3267, 0.4097], ["Mg", 0.8143, 0.2741, 0.5978], ["Hf", 0.568, 0.2857, 0.766], ["O", 0.8286, 0.6447, 0.861], ["O", 0.8843, 0.4713, 0.6056], ["O", 0.5174, 0.6813, 0.705], ["O", 0.5699, 0.1044, 0.7545], ["Mg", 0.1495, 0.0516, 0.7252], ["O", 0.5922, 0.1335, 0.4742], ["O", 0.5807, 0.6225, 0.4735], ["Mg", 0.0864, 0.1513, 0.8499], ["Mg", 0.8667, 0.748, 0.3653], ["H", 0.6096, 0.7539, 0.2116], ["H", 0.0988, 0.5368, 0.2266], ["H", 0.5357, 0.2506, 0.2151], ["H", 0.8788, 0.1599, 0.1954], ["H", 0.6361, 0.1876, 0.8663], ["H", 0.7179, 0.903, 0.888], ["H", 0.222, 0.0686, 0.9086], ["H", 0.8823, 0.0499, 0.9169]]}, "definitions": "The barrier for holes is the channel's valence edge less the insulator's, and that for electrons is the insulator's conduction edge less the channel's. By our own rule, the glass's valence edge passes over one filled level for every 20 anions, which in oxides usually puts it 0.2 to 0.7 eV under the highest, and with nitrogen can put it further. Its conduction edge passes over up to as many empty levels that are spread over fewer than ten atoms.", "run_times": ["r²SCAN and HSE06 on the channel in our DFT code, 2 runs (3 to 12 atoms): 24 to 45 s each on 16 vCPUs (AMD EPYC, Intel Xeon).", "melt, quench and vibrations of the glass with PET-MAD, 6 runs (126 atoms): 3,063 to 3,180 s each on 4 vCPUs (AMD EPYC).", "r²SCAN relaxation of the glass in our DFT code, 6 runs (126 atoms): 109 to 370 s each on 16 vCPUs (AMD EPYC, Intel Xeon).", "levels of the glass in our DFT code, once with HSE06 and twice with dielectric-dependent PBE0, 6 runs (126 atoms): 371 to 721 s each on 16 vCPUs (AMD EPYC).", "melt and quench of the film with PET-MAD, 16 runs (161 atoms): 1,849 to 4,138 s each on 4 vCPUs (AMD EPYC, Intel Xeon).", "relaxation of the sheet on the film with PET-MAD and D3, 16 runs (197 atoms): 452 to 980 s each on 4 vCPUs (AMD EPYC).", "r²SCAN+rVV10 relaxation of the stack in our DFT code, 16 runs (197 atoms): 108 to 332 s each on 16 vCPUs (AMD EPYC, Intel Xeon)."]}